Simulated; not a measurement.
{"formula": "Ta3IrAl2C", "space_group": "Fd-3m", "property": "Mössbauer parameters", "of": {"nucleus": "193Ir"}, "method": {"name": "r²SCAN", "program": "dft", "known_error": "These runs use's own PAW data, which differ from the ground state's."}, "notes": ["Spin–orbit coupling is left out, which can move the gradients at and beside Ta and Ir. In our tests it moved some heavy elements' by next to nothing, and Bi's in Bi₂Se₃ by over half."], "values": {"sites": {"Ir": {"isomer_shift_mm_per_s": 0.74, "quadrupole_splitting_mm_per_s": -1.57, "Vzz_1e21_V_per_m2": -10.2, "asymmetry": 0, "Vzz_axis": "along ⟨111⟩"}}}, "structure": {"origin_choice": 2, "cell": {"a": 11.691}, "sites": [["Ta", "48f", 0.4384, 0.125, 0.125], ["Ir", "16c", 0, 0, 0], ["Al", "32e", 0.2082, 0.2082, 0.2082], ["C", "16d", 0.5, 0.5, 0.5]], "relaxed_in": "r²SCAN", "starting_structure": "a guess, made by putting other elements into another crystal's structure, and relaxing or resizing it with learned potentials"}, "ground_state": {"method": "r²SCAN", "program": "dft", "energy_above_hull_meV_per_atom": 0, "magnetic_order": "none"}, "notes_on_the_results": {"notes": ["The parameters are for atoms at rest. Velocities are for the γ ray of 73 keV. The splitting has the sign of eQVzz, for the ground level's tabulated quadrupole moment Q of +751 mb (Stone, IAEA, INDC(NDS)-0833, 2021).", "By Löwdin's projections in the DFT code, Ir's d orbitals hold 8.08 electrons, and dxy + dx²−y² − (dxz + dyz)/2 − dz² is −0.22, with z along the axis of Vzz. These counts move charge from anions to cations, so they compare only between sites with like neighbours, and to about 0.03 electron. A positive imbalance makes Vzz more positive, but uneven p orbitals, which aren't counted, often outweigh it.", "The isomer shift is against Ir metal, from the density at the nucleus by a straight line that is fitted to the measured shifts of 7 sites. So few sites make the known error itself unsure, and five of them are complex ions, which we calculated in salts of our own choice."]}, "run_times": {"this_property": ["r²SCAN single point with electric field gradients (28 atoms, 7×7×7 k-mesh): 84 s on 4 vCPUs (Intel Xeon).", "r²SCAN single point with electric field gradients on a coarser k-mesh as a check (28 atoms, 5×5×5 k-mesh): 26 s on 4 vCPUs (Intel Xeon).", "r²SCAN single point (28 atoms, 6×6×6 k-mesh): 32 s on 4 vCPUs (AMD EPYC).", "Together these used 9.5 vCPU-minutes."]}}